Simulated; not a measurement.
{"step": "CH2CHCCH* → CHCHCCH* + H*", "face": "Ru(10-11)", "about": "Part of a network of reactions for the thermal atomic layer deposition of Ru on itself. The slab was cut from the crystal at rev-vdW-DF2's lattice (a = 2.711, c = 4.276 Å), and is 6.5 Å thick, with its lowest 50% of atoms held. In rev-vdW-DF2 its surface energy is 10% above that of the lowest face that was tried, (0001). In rev-vdW-DF2's tests of this slab with Cl, CO and an adatom, a finer k-mesh than the energies' moved an energy of adsorption by up to 0.02 eV (1.0%), a wider cell (where the site was the same) by 0.008 eV (0.4%), and more held layers by 0.09 eV (4.8%), where the percentages are of those energies' mean size.", "method": "Plane-wave PAW DFT in our DFT code. rev-vdW-DF2 made the structures and vibrations, from starts that learned potentials proposed, and r²SCAN+rVV10, optB88-vdW and RPBE are single points on those structures. optB88-vdW is close kin to rev-vdW-DF2, so their agreement shows little, and RPBE has no dispersion, so it binds large fragments too weakly. A star marks what is adsorbed. Each fragment is alone in its cell on a clean face, where a film that grows is crowded and rough. Energies are electronic, with no zero-point energy unless they say so. The slab is Ru56, with its lowest 28 atoms held, in a cell of 0.93 nm² by 22.5 Å, with a dipole correction. Its k-mesh is 2×2 shifted for structures and 3×3 for energies, which are extrapolated from a Gaussian smearing of 0.2 eV. Each energy had a search for lower electronic states. rev-vdW-DF2's also tested for a magnet, and the other methods have spin only where it found one. Wavenumbers are with the slab held still, so by the reduced mass the stretch of a bond to one of its atoms is too low, by up to about half where that atom is much the lighter. Reactants and products are each at their lowest found, and apart, from runs that aren't among those timed here. Free molecules and solids were relaxed in rev-vdW-DF2 too, in cells and meshes of their own, and each method has one cutoff for them and the slab. Atoms count as bonded within 1.22 times the sum of their covalent radii plus 0.1 Å, and hollows of different stacking aren't told apart.", "search": "The learned potential PET-MAD began 18 scans and 40 guesses with the bonds half made, and refined the lowest, which it also tried at 24 other places. Another learned potential climbed from 32 copies of the lowest tops. DFT tried 3 of the lowest paths, and a lower one may exist. Moves between sites and conformers are taken to be faster than the step. One calculator jumped between all these structures, which is the likely cause of any warning on its trajectory's energy.", "known_errors": ["Against 15 barriers of small molecules on Ru, Rh, Ir and NiAl, derived from measurements (three are those of functionals that match molecular beams, one of them RPBE), the mean absolute error was 0.41 eV (46% of the mean size) in rev-vdW-DF2, 0.50 (55%) in r²SCAN+rVV10, 0.35 (39%) in optB88-vdW and 0.16 (18%) in RPBE. On average rev-vdW-DF2 put the 7 from the gas 0.56 eV (77%) too low, the 5 splittings on the surface 0.29 eV (31%) too low and the 3 recombinations 0.28 eV (22%) too high. In rev-vdW-DF2, 29 differences between them of over 0.2 eV (0.87 on average) were 58% off, and 86% had the right sign. So rev-vdW-DF2 missed our pass mark (0.2 eV and 25%, with differences under 50% off and 85% right in sign). RPBE met it. Trends between faces are barely tested. No measured case had a halogen, a precursor or a large ligand, or was on Mo or a silicide.", "A random 162 steps were searched again on PET-MAD alone, about three times as hard and from another seed. In rev-vdW-DF2 its top was over 0.1 eV lower (about 14% of a typical barrier) in 24, and that much higher in 11. Only 10 of the lower ones were converged saddles that lead to the products, and those were at most 0.5 eV lower.", "As a test of the program alone, VASP made r²SCAN+rVV10 single points on the same structures for 1099 steps of smaller fragments without spin. Its barriers differed from our DFT code's by a mean 0.004 eV (0.6% of their mean size), and by at most 0.03."], "outcome": "The top is a saddle that was converged on DFT's forces, with a negative curvature along its mode. DFT relaxations from its two sides gave the structures before and after it. Those could stop at 0.05 eV/Å, so either may be a shelf and no true minimum.", "top_above_the_reactants_eV": {"rev-vdW-DF2": 0.29, "r²SCAN+rVV10": 0.26, "optB88-vdW": 0.33, "RPBE": 0.32, "range": "0.07 eV, 23% of their mean size (0.07 eV without RPBE)"}, "top_above_the_free_molecule_eV": {"rev-vdW-DF2": -3.95, "r²SCAN+rVV10": -4.39, "optB88-vdW": -3.63, "RPBE": -2.46, "range": "1.93 eV, 53% of their mean size (0.76 eV without RPBE)", "signs": "agree"}, "reaction_energy_eV": {"rev-vdW-DF2": -0.42, "r²SCAN+rVV10": -0.52, "optB88-vdW": -0.35, "RPBE": -0.36, "range": "0.17 eV, 41% of their mean size (0.17 eV without RPBE)", "signs": "agree"}, "rates": {"about": "By transition-state theory, at kT/h over the highest in free energy of the top and the two sides, with no tunnelling, diffusion or count of equivalent paths. Where two fragments meet, a constant is per site, and is to be multiplied by both coverages. The adsorbate's atoms vibrate harmonically on a rigid slab, with imaginary modes and those under 50 cm⁻¹ raised to that, which understates the entropy of what is loosely bound.", "°C": [200, 300, 400], "forward": {"rev-vdW-DF2_zero_point_change_to_the_top_eV": -0.11, "rev-vdW-DF2_prefactor_over_the_top_at_300_°C_per_s": "7.6e+12", "log10_rate_constant_per_s": {"rev-vdW-DF2": [10.8, 11.2, 11.5], "r²SCAN+rVV10": [11.2, 11.5, 11.8], "optB88-vdW": [10.4, 10.9, 11.2], "RPBE": [10.5, 11.0, 11.3], "range": [0.8, 0.6, 0.6], "range_without_RPBE": [0.8, 0.6, 0.6]}}, "backward": {"rev-vdW-DF2_zero_point_change_to_the_top_eV": -0.01, "rev-vdW-DF2_prefactor_over_the_top_at_300_°C_per_s": "1.5e+13", "log10_rate_constant_per_s": {"rev-vdW-DF2": [5.6, 7.0, 8.0], "r²SCAN+rVV10": [4.9, 6.4, 7.4], "optB88-vdW": [5.9, 7.2, 8.1], "RPBE": [5.9, 7.2, 8.1], "range": [1.0, 0.8, 0.7], "range_without_RPBE": [1.0, 0.8, 0.7]}}, "from_the_gas": {"about": "Of an ideal gas that is trapped at every collision, and then either leaves or takes this step, on 15 sites a nm².", "collisions_per_site_and_s_at_10_Pa": [11000.0, 10000.0, 9400.0], "log10_chance_per_collision": {"rev-vdW-DF2": [0.0, 0.0, 0.0], "r²SCAN+rVV10": [0.0, 0.0, 0.0], "optB88-vdW": [0.0, 0.0, 0.0], "RPBE": [0.0, 0.0, 0.0], "range": [0.0, 0.0, 0.0], "range_without_RPBE": [0.0, 0.0, 0.0]}}}, "in_rev-vdW-DF2": {"apart": {"CH2CHCCH*": "C to 2 Ru (×3); C to 1 Ru", "CHCHCCH*": "C to 2 Ru (×2); C to 1 Ru; C to 3 Ru", "H*": "H to 3 Ru"}, "along_the_path": {"before": {"eV_against_the_top_on_the_structures_mesh": -0.29, "parting_C6–H7_Å": 1.15, "bonded": "C to 2 Ru (×3); C to 1 Ru"}, "top": {"eV_against_the_top_on_the_structures_mesh": 0.0, "parting_C6–H7_Å": 1.57, "bonded": "C to 2 Ru (×2); C to 1 Ru; C to 3 Ru; H to 1 Ru"}, "after": {"eV_against_the_top_on_the_structures_mesh": -0.6, "parting_C6–H7_Å": 2.81, "bonded": "C to 2 Ru (×2); C to 1 Ru; C to 3 Ru; H to 2 Ru"}}, "at_the_top": {"bonds_to_the_slab_Å": {"C1–Ru(s)": [2.04, 2.11], "C3–Ru(s)": [2.1, 2.17], "C4–Ru(s)": [2.24], "C6–Ru(s)": [2.03, 2.41, 2.43], "H7–Ru(s)": [1.69]}, "own_bonds_Å": {"C1–H2": 1.1, "C1–C3": 1.43, "C3–C4": 1.43, "C4–H5": 1.1, "C4–C6": 1.43, "C6–H8": 1.11}, "bader_charge_e": -0.85, "bader_charges_e": {"C1": -0.34, "H2": 0.06, "C3": -0.26, "C4": -0.08, "H5": 0.05, "C6": -0.29, "H7": -0.04, "H8": 0.05}, "work_function_eV": {"clean": 5.2, "with_it": 4.61}, "d_band_centre_of_the_bonded_atoms_when_clean_eV": -1.38, "largest_move_of_a_slab_atom_Å": 0.14, "wavenumbers_cm-1": "848i 169 182 288 362 388 422 451 513 552 596 644 795 873 959 1018 1109 1197 1235 1371 1757 2869 2966 3010", "structure_Å": "C1 0.00 0.00 1.45; H2 -0.50 -0.03 2.43; C3 1.42 -0.10 1.30; C4 2.25 -1.05 1.97; H5 1.81 -1.72 2.72; C6 3.64 -1.18 1.63; H7 4.43 0.17 1.76; H8 4.21 -1.88 2.27; Ru(s) -0.61 1.37 0.06; Ru(s) -0.59 -1.49 0.07; Ru(s) 2.08 1.22 -0.19; Ru(s) 2.13 -1.49 -0.22; Ru(s) 4.41 -0.11 0.10; Ru(s) 4.38 -2.85 0.03"}}, "notes": ["No barrier was sought between the gas and its adsorbed state."], "run_times": ["a search for a fragment's poses with the learned potential PET-MAD (64 atoms): 386 s on 16 vCPUs (AMD EPYC).", "a search for a step's saddles with the learned potential PET-MAD (64 atoms): 435 s on 16 vCPUs (Intel Xeon).", "rev-vdW-DF2 search for a saddle and its ends in our DFT code, with the learned potential PET-MAD choosing the steps (64 atoms): 549 s on 16 vCPUs (AMD EPYC).", "rev-vdW-DF2 relaxation of a slab in our DFT code (56 atoms): 27 s on 16 vCPUs (AMD EPYC).", "rev-vdW-DF2 single point on a slab in our DFT code, with a search for lower electronic states, 3 runs (56 to 64 atoms): 19 to 340 s each on 16 vCPUs (AMD EPYC).", "r²SCAN+rVV10 single point on a slab in our DFT code, with a search for lower electronic states, 2 runs (56 to 64 atoms): 110 to 134 s each on 16 vCPUs (AMD EPYC).", "optB88-vdW single point on a slab in our DFT code, with a search for lower electronic states, 2 runs (56 to 64 atoms): 45 to 58 s each on 16 vCPUs (AMD EPYC, Intel Xeon).", "RPBE single point on a slab in our DFT code, with a search for lower electronic states, 2 runs (56 to 64 atoms): 56 to 65 s each on 16 vCPUs (AMD EPYC, Intel Xeon).", "searches for saddles and their ends with a learned potential, and not DFT (64 atoms): 5 s on one shared H100.", "rev-vdW-DF2 force constants of an adsorbate by finite differences in our DFT code, 2 runs (64 atoms): 547 to 798 s each on 16 vCPUs (Intel Xeon)."]}